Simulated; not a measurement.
{"formula": "C24H18CuN2O8", "space_group": "P-1", "property": "relaxed structure and formation energy", "method": {"name": "r²SCAN+rVV10", "program": "dft", "known_error": "On molecular and organic crystals with hydrogen in our tests, none with a Hubbard U, it put 14 formation energies 0.1 eV per atom below their measured enthalpies, and made volumes 5% too small, on average. Its competing phases and elements may have used one too. Put on one zero, their energies agreed within 0.13 meV per atom in nine of ten, but about one magnetic run in fifty ended in another state."}, "notes": ["The hull is built from a list of measured and predicted phases of these elements, in the same method. Most of those were relaxed by a learned potential and then loosely by DFT, which in a few left the potential's cell as it was.", "In our tests the cohesive energies of 22 transition metals missed by 0.4 eV per atom on average, and a compound carries its elements' errors in proportion.", "The formation energy leaves out zero-point energy, which matters with so much hydrogen.", "An organic compound can lie far above the hull and still keep, since its bonds change only over high barriers.", "The groups are judged by their atoms' distances, and leave out bonds to metals.", "A label such as H1 counts that element's sites, in the structure's order.", "The formation energy is relative to N₂ molecules, H₂ molecules, fcc Cu, graphite and O₂ molecules.", "Our list of phases has no other structure of this formula, so none was compared.", "r²SCAN binds monovalent Cu in oxides too weakly against divalent Cu and the metal, by about 0.1 eV for each Cu atom in our test against measurement. So it makes Cu₂O unstable against CuO and Cu, though the real one is stable.", "Without a U, the gap in r²SCAN+rVV10 of a compound with moments on an open d shell can be several times too narrow.", "r²SCAN+rVV10 can choose the wrong magnetic order, or give one to a crystal that really has none."], "caution": "Some of these results are doubtful; see the notes after them.", "structure": {"cell": {"a": 6.457, "b": 8.094, "c": 10.942, "alpha": 83.37, "beta": 77.25, "gamma": 76.56}, "sites": [["N", "2i", 0.042, 0.9871, 0.1739], ["H", "2i", 0.0294, 0.2509, 0.7891], ["H", "2i", 0.074, 0.2505, 0.5604], ["H", "2i", 0.097, 0.2422, 0.3777], ["H", "2i", 0.1197, 0.2227, 0.1526], ["H", "2i", 0.2476, 0.4496, 1.0032], ["H", "2i", 0.387, 0.0305, 0.8925], ["H", "2i", 0.387, 0.6226, 0.4413], ["H", "2i", 0.4757, 0.2225, 0.3169], ["H", "2i", 0.4839, 0.87, 0.3043], ["Cu", "1a", 0, 0, 0], ["C", "2i", 0.0078, 0.9972, 0.4319], ["C", "2i", 0.0068, 0.1434, 0.747], ["C", "2i", 0.0286, 0.1421, 0.6186], ["C", "2i", 0.063, 0.1307, 0.3472], ["C", "2i", 0.0781, 0.1214, 0.2204], ["C", "2i", 0.3307, 0.4316, 0.9067], ["C", "2i", 0.3309, 0.7424, 0.88], ["C", "2i", 0.3823, 0.2718, 0.8599], ["C", "2i", 0.3892, 0.5714, 0.8308], ["C", "2i", 0.4626, 0.6083, 0.3433], ["C", "2i", 0.4815, 0.2539, 0.7333], ["C", "2i", 0.502, 0.4494, 0.2951], ["O", "2i", 0.1836, 0.7696, 0.9782], ["O", "2i", 0.3329, 0.1369, 0.9378], ["O", "2i", 0.4246, 0.8567, 0.8183], ["O", "2i", 0.4391, 0.319, 0.3722]], "relaxed_in": "r²SCAN+rVV10", "before_relaxation": {"source": "a measured one from the Crystallography Open Database", "space_group": "P-1", "cell": {"a": 6.692, "b": 8.125, "c": 11.044, "alpha": 84.08, "beta": 75.58, "gamma": 77.25}, "sites": [["N", "2i", 0.0335, 0.9889, 0.1746], ["H", "2i", 0.0393, 0.237, 0.7774], ["H", "2i", 0.0713, 0.2329, 0.5653], ["H", "2i", 0.0904, 0.2253, 0.377], ["H", "2i", 0.1101, 0.2127, 0.1668], ["H", "2i", 0.2493, 0.4477, 0.9909], ["H", "2i", 0.378, 0.052, 0.907], ["H", "2i", 0.3853, 0.6293, 0.427], ["H", "2i", 0.462, 0.246, 0.334], ["H", "2i", 0.482, 0.8583, 0.2972], ["Cu", "1a", 0, 0, 0], ["C", "2i", 0.0063, 0.9975, 0.4318], ["C", "2i", 0.0156, 0.1409, 0.7451], ["C", "2i", 0.0328, 0.1399, 0.6186], ["C", "2i", 0.061, 0.1294, 0.3477], ["C", "2i", 0.0727, 0.1211, 0.2222], ["C", "2i", 0.3274, 0.4319, 0.9069], ["C", "2i", 0.3269, 0.7432, 0.8794], ["C", "2i", 0.381, 0.2729, 0.8599], ["C", "2i", 0.3883, 0.5701, 0.8307], ["C", "2i", 0.4551, 0.6135, 0.3417], ["C", "2i", 0.4861, 0.2506, 0.7354], ["C", "2i", 0.4983, 0.4546, 0.294], ["O", "2i", 0.176, 0.7712, 0.9758], ["O", "2i", 0.3245, 0.1393, 0.9387], ["O", "2i", 0.4244, 0.8546, 0.82], ["O", "2i", 0.4312, 0.3265, 0.3732]]}}, "values": {"formation_energy_eV_per_atom": -0.292, "energy_above_hull_meV_per_atom": 224, "cohesive_energy_eV_per_atom": 5.27, "band_gap_eV": 1.21, "gap_is_direct": false, "least_direct_gap_eV": 1.22, "density_g_per_cm3": 1.61, "volume_Å3_per_atom": 10.21, "magnetic_order": "ferromagnetic", "kind_of_order_is_decided_in_this_method": false, "net_moment_μB_per_formula_unit": 1.0, "covalent_groups_of_non_metals_per_formula_unit": {"C10H8N2": 1, "C7H5O4": 2}, "dimensions_of_bonding": 1, "is_polar": false, "nearest_neighbours_Å": {"H–O": 1.0, "H–C": 1.08, "C–O": 1.27, "N–C": 1.34, "C–C": 1.38, "N–Cu": 1.97}, "neighbours": {"N": "2 C at 1.34 Å (119° apart) and 1 Cu at 1.97 Å", "H1, H2, H3, H4, H5, H7 and H9": "1 C at 1.08 Å", "H6 and H8": "1 O at 1.00 Å, facing 1 O at 1.62 to 1.65 Å (O–H···O 151 to 168°)", "Cu": "2 N at 1.97 Å and 4 O (2 at 1.97 and 2 at 2.57 Å) [2 more O at 3.08 Å]", "C1 and C9": "3 C at 1.40 to 1.48 Å", "C2 and C5": "1 H at 1.08 Å, 1 N at 1.34 Å and 1 C at 1.38 Å (N–C–C 122°)", "C3, C4, C6, C10 and C11": "1 H at 1.08 Å and 2 C at 1.38 to 1.40 Å (C–C–C 120 to 121°)", "C7": "2 O at 1.27 Å (123° apart) and 1 C at 1.48 Å", "C8 and C12": "1 O at 1.35 to 1.36 Å and 2 C at 1.39 to 1.41 Å", "O1": "1 C at 1.27 Å and 1 Cu at 1.97 Å (C–O–Cu 119°)", "O2": "1 H at 1.00 Å, 1 C at 1.36 Å and 1 Cu at 2.57 Å (C–O–Cu 135°)", "O3": "1 C at 1.27 Å", "O4": "1 H at 1.00 Å and 1 C at 1.35 Å"}, "shortest_distances_of_other_pairs_Å": {"Cu–C": 2.82}, "lowest_mixture_of_other_formulas": [{"formula": "C", "share_of_atoms": 0.434}, {"formula": "(NH4)2CO3·H2O", "space_group": "Pnma", "share_of_atoms": 0.321, "formation_energy_eV_per_atom": -0.855, "structure_is_from": "OQMD"}, {"formula": "H2O", "space_group": "R-3", "share_of_atoms": 0.226, "formation_energy_eV_per_atom": -1.067, "structure_is_from": "the Materials Project"}, {"formula": "Cu", "share_of_atoms": 0.019}], "energy_above_that_mixture_meV_per_atom": 224}, "measured": ["Measured at 93 K: a = 6.692 Å, b = 8.125 Å, c = 11.044 Å, α = 84.08°, β = 75.58° and γ = 77.25° (Chem.Commun., 2010; COD 7105712). The relaxed volume is 4.5% smaller. In the measured cell, the relaxed fractional coordinates put every atom but H within 0.08 Å of its measured place, and every H within 0.27 Å. A measured place of H is often rough, above all where it was found with X-rays, which hardly see H and put it too near the atom that it is bonded to."], "notes_on_the_results": {"notes": ["DFT reaches this structure both by itself and after a learned potential has taken the relaxation's first steps. No distortion of lower symmetry was looked for, except any that an order of spins or orbitals brings, so the crystal may be unstable against one.", "Another state ties with parallel spins, which are shown by convention.", "The lowest orders that were compared lie within 1 meV per magnetic atom of each other, so in this method the crystal would order only below about 10 K, if at all, unless other pairs of spins couple more strongly.", "The strongest bonds, judged by their lengths, form chains, and the shortest contact between those is H–O at 1.65 Å. Between atoms other than H it is Cu–O at 2.57 Å.", "The magnetic order is undecided, since the lowest states are too close to rank with confidence.", "The band gap is indirect, from the zone-boundary point k = (0.5, 0, 0.5) to the zone-boundary point k = (0, 0, 0.5). Both edges of the gap belong to the minority spin. The least direct gap within one spin lies at the zone-boundary point k = (0.5, 0, 0). Here k is in the reciprocal axes of the conventional cell."]}, "run_times": {"relaxation_and_ground_state": ["The learned potential PET-MAD, first guess at the structure, which DFT may not use (53 atoms): 37 s on 4 vCPUs (AMD EPYC).", "r²SCAN+rVV10 single point, 18 runs: from 6 s (53 atoms, 12 k-points, light settings) to 19 s (106 atoms, 9 k-points, spin-polarised, light settings) on 16 vCPUs (AMD EPYC), summing to 4.0 min.", "r²SCAN+rVV10 relaxation, 7 runs (spin-polarised): from 29 s (53 atoms, 12 k-points, 10 steps) to 1.9 min (106 atoms, 48 k-points, 2 steps) on 16 vCPUs, summing to 7.6 min.", "r²SCAN+rVV10 single point with band energies, 2 runs (53 atoms, 96 k-points, spin-polarised): 55 s (bands at 44 k-points) and 77 s (bands at 106 k-points) on 16 vCPUs (AMD EPYC).", "Together these used 3.7 vCPU-hours."]}}